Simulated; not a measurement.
{"property": "capture of carriers at a defect's level", "host": "β-Si₃N₄", "formula": "Si3N4", "space_group": "P6_3/m", "defect": "Ge on a site of Si next to an interstitial O", "symbol": "Ge_Si–O_i", "level": "(-1/-2)", "method": "Every value is calculated by DFT, and not measured, in our plane-wave PAW DFT code. Each is under its method's name: the screened hybrid HSE06; DD-r²SCAN, which is r²SCAN with a share of 1/ε∞ = 0.248 of unscreened exact exchange; the middle-range hybrid HISS; or plain r²SCAN, whose gap is too narrow. The cell has 168 sites, on r²SCAN's lattice, with one mean-value k-point and smooth cutoffs centred on 510 eV (HSE06 and HISS) and 540 eV (DD-r²SCAN and r²SCAN). Each charge's start came from a search of many sites, shapes and spins in r²SCAN and HSE06, on an earlier build. HSE06 relaxed those starts. To find two states that a downhill path joins, one charge's structure is then given the other charge and relaxed. Each method relaxed both states at those spins, and followed each along the line through the minima, with closed shells kept unpolarised. Lower electronic states were searched for at both minima's structures, and not at the other points. The points take a looser SCF tolerance than the default, which moved a test's energy by under 0.2 meV. Where the carrier leaves its orbital on the defect, the difference of the two curves is extended as a straight line. Levels have Kumagai and Oba's correction (Phys. Rev. B 89, 195205), and count from that method's own band edges. The ions beyond the cell are added, as a second vibration that a point charge displaces, to the relaxation energies, Huang–Rhys factors, light, barriers and cross-sections. Cross-sections follow Alkauskas, Yan and Van de Walle (Phys. Rev. B 90, 075202), on each method's anharmonic curves. All take HSE06's electron–phonon coupling with the bands within 26 meV of the edge, uncorrected for the cell's charge, and a point charge's Sommerfeld factor at HSE06's harmonic mean mass. That analysis is by our own code. There is no spin–orbit coupling, dispersion term, vibrational entropy or narrowing of the gap by vibrations.", "lab_check": {"result": "This kind missed most of the marks that were set before it was compared with measurements. Only its levels passed. The figures are HSE06's, mostly for Si, Ge and GaN, and no gate oxide or silicon nitride was checked.", "levels": "Passed in HSE06 and DD-r²SCAN, and missed in the other two. 55 of 57 were found, and missed by 0.13 eV on average (10% of the gap), and by up to 0.67. DD-r²SCAN's missed by 0.13, HISS's by 0.18 and r²SCAN's by 0.28. Differences within a host missed by 0.14 eV, which is 90% of their mean size, though those over 0.2 eV had the right sign in 93% of pairs. The only three in oxides (Ga₂O₃ and ZnO) were all about 0.4 eV too shallow (34 to 71% of their depth). HSE06's gaps of GaN and AlN are 8% too narrow, and the other hybrids' 5 to 16% too wide. Oxides' gaps may be further off.", "relaxation_energies": "Missed. 20 were too large by 0.17 eV on average (53% of the measured mean), as an offset and not a factor, and the other hybrids' were larger still. In GaN about 0.07 eV of that comes from how the measured ones are defined. Changes within a host were good to 28%, and those over 0.1 eV had the right sign in 96% of pairs. Ten phonon energies were 37% too low, largely as they leave out the ions beyond the cell.", "light": "Missed. All 16 energies were too low, by 0.45 eV on average (17%; DD-r²SCAN's missed by 12% and HISS's by 11%) and by up to 1.3 in ZnO, though changes over 0.2 eV within a host all had the right sign. Ten widths in GaN were within 11% on average, but their order was unreliable.", "cross_sections": "Missed badly. 30 of 44 got a value. The 16 that release under three times their relaxation energy were off by a median factor of 10, and by up to 10⁵. The other 14 were off by a median factor of about 6,000, and by up to 10¹⁰ or more, nearly all too low, as were all 7 at attractive centres.", "barriers": "Missed. The cross-sections' own had a value for only 11, which missed by 0.02 eV on average, or as much as their size. Of the 16 classical barriers on the curves, 8 were under 0.1 eV, and the rest were 0.12 to 2.3 eV. So a high barrier or a small cross-section here doesn't show that the real capture is slow."}, "known_error": "A random sample, of 69 levels of 25 defects, was repeated in HSE06 in a cell about twice as large, at one k-point. In gaps over 2 eV the levels moved by 0.3% of the gap on average, the relaxation energies by 1.5% of their mean and the barriers by 5% of theirs. In narrower gaps those were 1.3%, 7% and 27%, the last mostly in a few cases. Cross-sections typically moved under twofold, but at worst by over 10⁵ (in Ge). By the later, fuller set of those repeats, about one in nine distances between the minima, and one in seven Huang–Rhys factors, moved by 10% or more. Searching 26 crossings in all coordinates changed their barriers by about 20% of their mean, and lowered 5 by over 0.1 eV. In a small cell, VASP's HSE06 repeated 172 sums of the two relaxation energies to 0.3% of their mean in the wider gaps, and to 0.5% in the narrower. In one more it ended in another electronic state, and was 55% higher. A barrier that rests on an extended curve is rough. Searching 61 defects again, with three times the random moves, found a lower state at 7 of their 183 stable charges (4%).", "definitions": "Q is the mass-weighted distance along the straight line from the higher charge's minimum (x = 0) to the lower's (x = 1). A charge's relaxation energy is its energy at the other's structure above its own minimum. Its phonon energy is from the cell's curvature along Q about that minimum, and its Huang–Rhys factor counts the phonons in its relaxation. A barrier on the curves is the least classical energy at which the two states meet, with the carrier at its band's edge. Tunnelling or a crossing off the line can make a real activation energy far lower, and a repulsive centre's field adds to it. Marcus's is (released − λ)²/4λ, for the mean relaxation energy λ, where the two are within twofold. A capture is inverted if it releases more than the final charge's relaxation energy. Light's energies are vertical ones, between the level and that band's edge. They're given where they lie in the gap and both charges keep the carrier on the defect, and don't show that it glows. A width is at half height, for a Gaussian. It takes one vibration along the line for all those in the cell, and so is narrower than they would give wherever soft and stiff ones both take part. A cross-section is for direct capture by many phonons alone, into one final structure, and is the coefficient over √(3kT/m), with the density-of-states mass. It leaves out capture through excited or hydrogen-like states, other vibrations, Auger capture and light, so a real one can be far larger. The carrier is taken to be in its band, though many oxides trap holes by themselves. A host's atom between the sites, with an empty site beside it, has sometimes just swung aside by about 1 Å, with its bonds whole. A small v is a vacancy.", "notes_with_values_in_HSE06_unless_they_name_another_method": ["Some of these results are doubtful; see the notes after them."], "band_gap_eV": {"HSE06": 5.77, "DD-r²SCAN": 6.95, "HISS": 6.62, "r²SCAN": 4.99}, "level_above_valence_band_eV": {"HSE06": 2.54, "DD-r²SCAN": 3.28, "HISS": 3.22, "r²SCAN": 1.96}, "distance_between_the_minima_u½Å": {"HSE06": 4.27, "DD-r²SCAN": 4.48, "HISS": 4.5, "r²SCAN": 4.25}, "longest_move_of_an_atom_Å": {"HSE06": 0.63, "DD-r²SCAN": 0.68, "HISS": 0.7, "r²SCAN": 0.62}, "part_of_each_relaxation_energy_from_ions_beyond_the_cell_eV": 0.21, "states": [{"charge": -1, "net_spin_μB": 1, "structure_in_HSE06": "One O lies between the sites, with 1 Si at 1.76 Å and 1 N at 2.17 Å. One Ge lies on a 4-fold site of Si, with 4 N at 1.82 to 1.83 Å. Those two atoms are 2.72 Å apart.", "relaxation_energy_eV": {"HSE06": 1.35, "DD-r²SCAN": 1.54, "HISS": 1.65, "r²SCAN": 1.12}, "phonon_energy_meV": {"HSE06": 25, "DD-r²SCAN": 27, "HISS": 27, "r²SCAN": 25}, "Huang_Rhys_factor": {"HSE06": 47.0, "DD-r²SCAN": 52.0, "HISS": 54.0, "r²SCAN": 39.0}}, {"charge": -2, "net_spin_μB": 0, "structure_in_HSE06": "One O lies between the sites, with 1 Si at 1.73 Å and 1 Ge at 1.90 Å. One Ge lies 0.30 Å from a 4-fold site of Si, with 4 N at 1.84 to 1.99 Å and 1 O at 1.90 Å. Those two atoms are 1.90 Å apart.", "relaxation_energy_eV": {"HSE06": 1.93, "DD-r²SCAN": 1.94, "HISS": 1.93, "r²SCAN": 1.83}, "phonon_energy_meV": {"HSE06": 48, "DD-r²SCAN": 50, "HISS": 49, "r²SCAN": 47}, "Huang_Rhys_factor": {"HSE06": 37.0, "DD-r²SCAN": 37.0, "HISS": 36.0, "r²SCAN": 36.0}}], "electron_capture": {"reaction": "Ge_Si–O_i(-1) + e⁻ → Ge_Si–O_i(-2)", "centre": "repulsive", "energy_released_eV": {"HSE06": 3.23, "DD-r²SCAN": 3.68, "HISS": 3.41, "r²SCAN": 3.03}, "barrier_on_the_curves_eV": {"DD-r²SCAN": "not found, as the level stops moving", "HISS": "not found, as the level stops moving"}, "Marcus's_barrier_eV": {"HSE06": 0.38, "DD-r²SCAN": 0.54, "HISS": 0.37, "r²SCAN": 0.41}, "emitted_light_eV": {"HSE06": 1.3, "DD-r²SCAN": 1.74, "HISS": 1.48, "r²SCAN": 1.2}, "its_width_at_0_K_eV": {"HSE06": 0.5, "DD-r²SCAN": 0.49, "HISS": 0.48, "r²SCAN": 0.49}, "absorbed_light_that_frees_the_carrier_eV": {"HSE06": 4.58, "DD-r²SCAN": 5.22, "HISS": 5.06, "r²SCAN": 4.15}, "doubts_on_the_cross_section": "With the coupling at Ge_Si–O_i(-1) instead, HSE06 gives 4.6e-24 cm².", "direct_multiphonon_cross_section_at_300_K_cm²": {"HSE06": 3.4e-22, "r²SCAN": 1e-21}, "in_HSE06": {"coupling_eV_per_u½Å": 0.013, "coupling_taken_at": "Ge_Si–O_i(-2)", "Sommerfeld_factor_at_300_K": 0.0019, "coefficient_at_300_K_cm³_per_s": 4.7e-15, "cross_section_cm²": {"150 K": 2.1e-23, "450 K": 1.9e-21}, "its_activation_energy_near_300_K_eV": 0.11}}, "hole_capture": {"reaction": "Ge_Si–O_i(-2) + h⁺ → Ge_Si–O_i(-1)", "centre": "attractive", "energy_released_eV": {"HSE06": 2.54, "DD-r²SCAN": 3.28, "HISS": 3.22, "r²SCAN": 1.96}, "barrier_rests_on_an_extended_curve_in": "HSE06, DD-r²SCAN and r²SCAN", "barrier_on_the_curves_eV": {"HSE06": "0.6 to 0.9, by where the extension begins"}, "Marcus's_barrier_eV": {"HSE06": 0.12, "DD-r²SCAN": 0.34, "HISS": 0.28, "r²SCAN": 0.04}, "emitted_light_eV": {"HSE06": 1.19, "DD-r²SCAN": 1.73, "HISS": 1.56, "r²SCAN": 0.84}, "its_width_at_0_K_eV": {"HSE06": 0.5, "DD-r²SCAN": 0.52, "HISS": 0.54, "r²SCAN": 0.45}, "absorbed_light_that_frees_the_carrier_eV": {"HSE06": 4.47, "DD-r²SCAN": 5.21, "HISS": 5.14, "r²SCAN": 3.79}, "doubts_on_the_cross_section": "An attractive centre often captures much faster through its hydrogen-like states.", "direct_multiphonon_cross_section_at_300_K_cm²": {"DD-r²SCAN": 4.8e-19, "HISS": 9.2e-18, "r²SCAN": 1.9e-14}, "its_range_among_the_hybrids_in_decades": 1.3, "in_HSE06": {"coupling_eV_per_u½Å": 0.057, "coupling_taken_at": "Ge_Si–O_i(-1)", "Sommerfeld_factor_at_300_K": 41.0}}, "agreement_between_methods": {"the_level_lies": {"in the gap's lower half": "HSE06, DD-r²SCAN, HISS and r²SCAN"}, "the_electron's_capture_is": {"inverted": "HSE06, DD-r²SCAN, HISS and r²SCAN"}, "the_hole's_capture_is": {"inverted": "HSE06, DD-r²SCAN, HISS and r²SCAN"}, "range_of_λ_among_the_hybrids_as_percent_of_its_mean": 9}, "atoms_in_HSE06": {"orbital_that_takes_the_carrier": "By Löwdin's projections at x = 0.5 and one k-point, which can make like atoms differ, it has 67% on O1 (mostly p) and 21% on N1 (mostly p), and 1% on the half of the atoms that is furthest from the defect.", "bonds_and_near_distances_that_change_most_Å_from_-1_to_-2": ["O1–Ge1 2.717 → 1.904", "N3–Ge1 1.822 → 1.993", "O1–N1 2.17 → 2.32", "N1–Ge1 1.817 → 1.893", "Si1–N5 1.780 → 1.835", "N6–Si2 1.773 → 1.825", "N4–Ge1 1.828 → 1.866"], "columns": "atom | place at x = 0, in Å from the defect's middle | move to x = 1, in Å | moments at x = 0 and 1, in μB | Bader charges likewise", "nearest_atoms": ["O1 | 0.93 -0.72 -0.69 | -0.25 0.14 0.56 | 0.71 0.00 | -1.03 -1.51", "Ge1 | -0.93 0.72 0.69 | 0.23 -0.18 -0.12 | 0.01 0.00 | 2.26 2.29", "Si1 | -0.44 -1.82 -0.76 | -0.04 0.08 0.07 | 0.01 0.00 | 3.20 3.19", "N1 | -1.17 -0.21 -0.85 | -0.29 -0.05 -0.11 | 0.18 0.00 | -2.01 -2.13", "N2 | 0.52 1.82 0.69 | -0.02 0.11 0.00 | 0.00 0.00 | -2.17 -2.19", "N3 | -2.37 1.83 0.72 | 0.10 -0.07 -0.01 | 0.00 0.00 | -2.17 -2.21", "N4 | -0.86 -0.29 2.21 | 0.00 -0.03 0.00 | 0.00 0.00 | -2.16 -2.18", "N5 | 0.10 -2.58 0.76 | -0.07 -0.14 0.02 | 0.00 0.00 | -2.38 -2.36", "Si2 | -3.56 -1.59 -0.76 | 0.05 0.05 -0.01 | 0.00 0.00 | 3.17 3.17", "N6 | -5.02 -2.60 -0.76 | 0.02 0.01 -0.01 | 0.00 0.00 | -2.39 -2.38"]}, "curves_in_HSE06": {"columns": "x | Q in u½Å | the cell's energy in eV above its own minimum, of Ge_Si–O_i(-1) | of Ge_Si–O_i(-2). Brackets mark a point that the curve leaves out, as one charge's electrons are changing their state there or before it, and a dash one that wasn't obtained.", "points": ["-1.16 | -4.94 | 2.612 | 5.059", "-0.88 | -3.75 | 1.419 | 3.947", "-0.61 | -2.59 | 0.629 | 3.101", "-0.34 | -1.44 | 0.179 | 2.435", "0.00 | 0.00 | 0.000 | 1.721", "0.17 | 0.71 | 0.035 | 1.382", "0.33 | 1.42 | 0.132 | 1.036", "0.50 | 2.13 | 0.280 | 0.690", "0.67 | 2.85 | 0.481 | 0.367", "0.83 | 3.56 | 0.755 | 0.111", "1.00 | 4.27 | 1.144 | 0.000", "1.20 | 5.11 | (1.848) | 0.240", "1.30 | 5.55 | (2.377) | 0.640", "1.42 | 6.06 | – | 1.450", "1.53 | 6.53 | – | 2.658"]}, "host_crystal": {"primitive_cell_Å": ["0.0000 0.0000 -2.9061", "3.8027 -6.5865 0.0000", "-7.6055 0.0000 0.0000"], "supercell_matrix": [[0, 2, 1], [0, 1, -1], [-4, -1, 0]], "nearest_image_Å": 13.2, "means_over_directions_in_r²SCAN": {"optical_permittivity": 4.02, "static_permittivity": 7.75, "mean_longitudinal_optical_phonon_meV": 130}, "masses_of_one_band_and_valley_in_HSE06": {"electron": {"density_of_states": 0.71, "harmonic_mean": 0.47}, "hole": {"density_of_states": 1.0, "harmonic_mean": 0.96}}}, "notes_on_the_results": {"notes_with_values_in_HSE06_unless_they_name_another_method": ["Ge_Si–O_i(-1) is never the lowest charge (a negative U), by at least 0.14 eV: 0 and -2 are equal at 2.38 eV from the valence band's edge.", "This Ge_Si–O_i(-2) lies 0.30 eV above the lowest that was found at that charge, and so is metastable. The level between the two charges' lowest states is at 2.24 eV from the valence band's edge.", "In HSE06 the range of the hole's barrier includes an extension from a point at which two orbitals seem to mix, which tends to be too high.", "In HSE06, DD-r²SCAN, HISS and r²SCAN an atom moves by over 0.6 Å, so one straight vibration describes the change only roughly.", "In DD-r²SCAN and HISS the level stops moving along the line before it reaches the conduction band. An excited state, which an extended curve may follow, or other motions could still take it there, so this doesn't show that electrons are captured slowly."]}, "run_times": ["HSE06 relaxation and search for lower electronic states in our DFT code, 4 runs (169 atoms): 18 to 27 s each on one H100.", "HSE06 in our DFT code: both charges' relaxations, the points of both curves, and the searches for lower electronic states (169 atoms): 147 s on one H100.", "HSE06 relaxation of the perfect supercell, and band edges in the primitive cell, in our DFT code (168 atoms): 12 s on one H200.", "HSE06 electron–phonon couplings with the band edges in our DFT code (169 atoms): 113 s on one H100.", "DD-r²SCAN in our DFT code: both charges' relaxations, the points of both curves, and the searches for lower electronic states (169 atoms): 217 s on one H100.", "DD-r²SCAN relaxation of the perfect supercell, and band edges in the primitive cell, in our DFT code (168 atoms): 16 s on one H200.", "HISS in our DFT code: both charges' relaxations, the points of both curves, and the searches for lower electronic states (169 atoms): 230 s on one H100.", "HISS relaxation of the perfect supercell, and band edges in the primitive cell, in our DFT code (168 atoms): 27 s on one H200.", "r²SCAN in our DFT code: both charges' relaxations, the points of both curves, and the searches for lower electronic states (169 atoms): 739 s on 32 vCPUs (AMD EPYC 9755).", "r²SCAN relaxation of the perfect supercell, and band edges in the primitive cell, in our DFT code (168 atoms): 9 s on 32 vCPUs (AMD EPYC)."]}